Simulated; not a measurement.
{"formula": "BaBr2F8", "space_group": "I-4", "property": "dielectric response", "method": {"name": "r²SCAN perturbation theory, at 0 K", "program": "dft", "known_error": "In our tests against measurements, in r²SCAN, electronic permittivities of main-group and closed-shell compounds were typically 4% too high (65 crystals), and static ones under 20 were 4% off (85, mostly measured at room temperature)."}, "notes": ["The indices and the reflectance, at normal incidence, hold well below the gap and above the vibrations, and the polarisability is by Clausius and Mossotti's relation. A single permittivity is a mean over directions, and the single index and the reflectance follow from the mean electronic permittivity. The principal indices are listed lowest first, and the birefringence is their spread.", "Tensors have x along a and y in the plane of a and b, and a Born tensor is that of the atom at its site's listed position, with a row for each direction of the field. An element's sites are numbered in the structure's order.", "The listed frequencies are harmonic, at Γ and transverse, with each degenerate set given once. Stability away from Γ wasn't calculated.", "The static permittivity is for a cell that keeps its shape, so it leaves out any part from a piezoelectric strain.", "The remaining notes are on the crystal's structure and ground state.", "The gap of a halide in r²SCAN is typically 25 to 35% too narrow, by our tests."], "values": {"static_permittivity": 8.95, "electronic_permittivity": 2.53, "ionic_permittivity": 6.43, "refractive_index": 1.59, "principal_refractive_indices": [1.518, 1.624, 1.624], "birefringence": 0.106, "reflectance_below_the_gap": 0.052, "electronic_polarisability_Å3_per_formula_unit": 15.1, "static_permittivity_tensor": [[9.79, 0, 0], [0, 9.79, 0], [0, 0, 7.29]], "electronic_permittivity_tensor": [[2.64, 0, 0], [0, 2.64, 0], [0, 0, 2.3]], "born_charges_e": [{"site": "Ba1", "mean": 2.87, "tensor": [[2.74, 0.32, 0], [-0.32, 2.74, 0], [0, 0, 3.12]]}, {"site": "Ba2", "mean": 3.02, "tensor": [[3.07, 0.25, 0], [-0.25, 3.07, 0], [0, 0, 2.91]]}, {"site": "Br", "mean": 3.09, "tensor": [[3.83, -0.37, -0.51], [-0.14, 3.27, -1.41], [-0.51, -1.46, 2.16]]}, {"site": "F1", "mean": -1.07, "tensor": [[-1.69, -0.42, -0.69], [-0.39, -0.6, -0.31], [-0.57, -0.31, -0.92]]}, {"site": "F2", "mean": -1.18, "tensor": [[-1.62, -0.58, -0.64], [-0.49, -1.0, -0.24], [-0.6, -0.24, -0.91]]}, {"site": "F3", "mean": -1.15, "tensor": [[-0.69, 0.62, -0.5], [0.6, -1.69, 0.87], [-0.45, 0.86, -1.07]]}, {"site": "F4", "mean": -1.16, "tensor": [[-2.0, -0.44, -0.54], [-0.49, -0.72, -0.14], [-0.56, -0.16, -0.77]]}], "infrared_active_frequencies_cm-1": [44, 46, 57, 60, 68, 81, 89, 90, 97, 109, 110, 123, 134, 146, 177, 182, 188, 191, 206, 211, 263, 267, 298, 307, 417, 430, 449, 454, 484, 484, 525, 532], "permittivity_that_each_adds": [0.33, 0.4, 0.01, 1.4, 0.6, 0.35, 0.26, 0.07, 0.14, 0.04, 0.38, 0.12, 0.47, 0.16, 0.06, 0.0, 0.03, 0.0, 0.01, 0.0, 0.05, 0.0, 0.14, 0.14, 0.41, 0.03, 0.0, 0.59, 0.02, 0.18, 0.03, 0.0], "other_optical_frequencies_cm-1": [52, 71, 80, 96, 105, 122, 183, 191, 203, 278, 313, 403, 450, 475, 534], "highest_polar_longitudinal_frequency_cm-1": 576}, "structure": {"cell": {"a": 9.672, "c": 8.022}, "sites": [["Ba", "2a", 0, 0, 0], ["Ba", "2c", 0, 0.5, 0.25], ["Br", "8g", 0.1576, 0.2233, 0.6348], ["F", "8g", 0.0161, 0.8207, 0.7309], ["F", "8g", 0.0592, 0.775, 0.2519], ["F", "8g", 0.0848, 0.382, 0.5318], ["F", "8g", 0.1601, 0.2456, 0.0435]], "relaxed_in": "r²SCAN", "starting_structure": "a calculated one from the Materials Project"}, "ground_state": {"method": "r²SCAN", "program": "dft", "energy_above_hull_meV_per_atom": 0, "magnetic_order": "none"}, "notes_on_the_results": {"notes": ["Of the 6.43 that the ions add to the mean permittivity, 1.40 comes from the vibration at 60 cm⁻¹ (kinetic energy 61% Ba, 25% F and 14% Br), 0.60 from that at 68 cm⁻¹ (64% F and 28% Ba) and 0.59 from that at 454 cm⁻¹ (74% F and 26% Br). The lowest vibration that adds 0.1 or more is at 44 cm⁻¹ (62% F, 22% Br and 16% Ba), and adds 0.33. The polar vibrations' mean frequency, weighted by what each adds and taken over inverse squares, is 77 cm⁻¹.", "The lowest optical vibration's kinetic energy is 62% F, 22% Br and 16% Ba, and the highest one's 98% F."]}, "run_times": {"this_property": ["r²SCAN DFPT Γ-point phonons, permittivity and Born charges with their ground state (22 atoms, 3×3×3 k-mesh, further k-points of its own for the field's response): 46 s on 16 vCPUs (AMD EPYC)."]}}